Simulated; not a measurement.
{"formula": "YbNi2Si2", "space_group": "I4/mmm", "property": "orbital make-up of the electronic states", "method": {"name": "r²SCAN, with Löwdin's projections of the states", "program": "our DFT code", "known_error": "In our tests on 61 crystals, our DFT code and VASP agreed within 0.05 eV on a centre and 1 point on a share nine times in ten, but another choice of orbitals often changes a share by 10 to 60% of itself, and typically moves a centre by 0.1 eV, or by 0.3 for an early metal's d and 0.7 for a metal's p."}, "notes": ["Our DFT code projects the states on free atoms' orbitals, made orthogonal by Löwdin's method, and our own script averages over energy, so counts and shares are approximate.", "A shell's centre is the mean energy of the middle 80% of its filled states, over all its element's atoms, and its marks are the means around their 10% and 90% points. Its count includes its share of the bonds, so a formally empty shell has one too.", "Energies are from the Fermi level, and states are counted down to −12 eV, or −17 for Yb 5d and Si 3p. A shell may have gaps between its marks, so its centre is a mean and needn't be a level. Weight in a distant band can pull a mark far out, and the centre too.", "Densities of states are of both spins, and are converged to about 5%, except beside narrow peaks and in dips. Those at the Fermi level are averaged over about 0.1 eV, so beside a steep edge they take in its tail.", "The rest of the states lies in shells that aren't named, such as most elements' outer s, or in no orbital, as between the atoms. Most metals' empty p shells aren't projected on, so their neighbours' counts and shares take in part of that weight.", "The d shell of Yb is wide enough to take in part of the neighbours' states, so its weight in the filled states and at the Fermi level can be too high.", "These states are calculated without spin–orbit coupling, which would split Yb 4f.", "The remaining notes are on the crystal's structure and ground state.", "r²SCAN binds trivalent Yb too weakly, by about 0.6 eV for each Yb atom beyond its usual error, and divalent YbCl₂ by 0.4, in our tests against measurement. It also puts Yb's filled 4f levels too high, which narrows the gap of a compound of divalent Yb or closes it."], "caution": "The crystal's structure or ground state is in some doubt; see the notes after the results.", "values": {"filled_shells": {"Yb 5d": {"electrons_per_atom": 2.2, "centre_eV": -4.09, "lower_mark_eV": -9.5, "upper_mark_eV": -0.5}, "Yb 4f": {"electrons_per_atom": 13.6, "centre_eV": -0.67, "lower_mark_eV": -1.0, "upper_mark_eV": -0.3}, "Ni 3d": {"electrons_per_atom": 8.9, "centre_eV": -2.41, "lower_mark_eV": -3.9, "upper_mark_eV": -0.9}, "Si 3p": {"electrons_per_atom": 3.0, "centre_eV": -3.66, "lower_mark_eV": -6.4, "upper_mark_eV": -1.0}}, "states_at_the_fermi_level_per_eV_per_atom": 1.1, "mean_states_per_eV_per_atom_in_ranges_from_the_fermi_level": {"−1.5 to 0 eV": 2.42, "−0.3 to 0 eV": 1.31, "0 to 0.3 eV": 0.71, "0 to 1.5 eV": 0.41}, "shares_at_the_fermi_level_percent": {"Yb 4f": 44, "Ni 3d": 27, "Si 3p": 14, "Yb 5d": 11, "the rest": 4}, "states_at_the_fermi_level_per_eV_per_atom_of_its_element": {"Yb 5d": 0.59, "Yb 4f": 2.44, "Ni 3d": 0.73, "Si 3p": 0.39}}, "structure": {"cell": {"a": 3.922, "c": 9.527}, "sites": [["Yb", "2a", 0, 0, 0], ["Ni", "4d", 0, 0.5, 0.25], ["Si", "4e", 0, 0, 0.3721]], "relaxed_in": "r²SCAN", "starting_structure": "a calculated one from the Materials Project"}, "ground_state": {"method": "r²SCAN", "program": "our DFT code", "energy_above_hull_meV_per_atom": 0, "magnetic_order": "antiferromagnetic", "kind_of_order_is_decided_in_this_method": false}, "notes_on_the_results": {"notes": ["Within 1.5 eV of the Fermi level the density of states, per eV and atom and averaged over about 0.1 eV, is highest (7.75) at −0.75 eV. It stays above half of that from −0.88 to −0.63 eV. Within 1.5 eV of the Fermi level it is lowest (0.22) at the upper end of that range.", "The remaining notes are on the crystal's structure and ground state.", "The magnetic order is undecided, since the lowest states are too close to rank with confidence. DFT often gives a metal weak moments that the real one lacks, so this one's may not be real.", "Spin–orbit coupling takes the ground state's density of states at the Fermi level from 1.10 to 1.44 per eV per atom. So large a change may come from a sharp peak, and is then unreliable.", "Spin–orbit coupling takes the ground state's largest spin moment from 0.32 to 0.16 μB."]}, "run_times": {"this_property": ["Our DFT code, r²SCAN single point with density of states, 2 runs (10 atoms, 2,023-point k-mesh for the density of states, spin-polarised): 23 s (324 k-points) and 1.9 min (1,176 k-points) on 16 vCPUs (AMD EPYC)."]}}